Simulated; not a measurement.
{"formula": "Y3Pd7Ge4", "space_group": "C2/m", "property": "relaxed structure and formation energy", "method": {"name": "r²SCAN", "program": "dft", "known_error": "On alloys and other crystals with few anions or none in our tests, it missed measured formation enthalpies by 0.05 eV per atom and volumes by 1.5% on average. Its competing phases and elements may have used any of our builds. Put on one zero, their energies agreed within 0.13 meV per atom in nine of ten, but about one magnetic run in fifty ended in another state."}, "notes": ["A learned potential took the relaxation's first steps, and DFT finished it. No distortion of lower symmetry was looked for, except any that an order of spins or orbitals brings, so the crystal may be unstable against one.", "In our tests the cohesive energies of 22 transition metals missed by 0.4 eV per atom on average, and a compound carries its elements' errors in proportion.", "The states at the Fermi level are averaged over about 0.1 eV.", "A label such as Y1 counts that element's sites, in the structure's order.", "The formation energy is relative to hcp Y (ferromagnetic in r²SCAN, unlike the real metal; the moments lower that metal by about 40 meV per Y atom), fcc Pd (ferromagnetic in r²SCAN, unlike the real metal; the moments lower that metal by about 10 meV per Pd atom) and diamond Ge.", "Our list of phases has no other structure of this formula, so none was compared."], "structure": {"cell": {"a": 15.668, "b": 4.076, "c": 9.527, "beta": 125.34}, "sites": [["Y", "2a", 0, 0, 0], ["Y", "4i", 0.3255, 0, 0.3288], ["Pd", "2c", 0, 0, 0.5], ["Pd", "4i", 0.1693, 0, 0.4251], ["Pd", "4i", 0.3066, 0, 0.9679], ["Pd", "4i", 0.4897, 0, 0.7168], ["Ge", "4i", 0.109, 0, 0.8259], ["Ge", "4i", 0.3355, 0, 0.7343]], "relaxed_in": "r²SCAN", "before_relaxation": {"source": "a calculated one from the Alexandria database", "space_group": "C2/m", "cell": {"a": 15.728, "b": 4.108, "c": 9.594, "beta": 125.25}, "sites": [["Y", "2a", 0, 0, 0], ["Y", "4i", 0.3247, 0, 0.3279], ["Pd", "2c", 0, 0, 0.5], ["Pd", "4i", 0.1691, 0, 0.4261], ["Pd", "4i", 0.3073, 0, 0.9687], ["Pd", "4i", 0.4895, 0, 0.7141], ["Ge", "4i", 0.1088, 0, 0.8259], ["Ge", "4i", 0.3366, 0, 0.7359]]}}, "values": {"formation_energy_eV_per_atom": -0.88, "energy_above_hull_meV_per_atom": 3, "cohesive_energy_eV_per_atom": 4.92, "band_gap_eV": 0.0, "states_at_fermi_level_per_eV_per_atom": 0.49, "unenhanced_sommerfeld_coefficient_mJ_per_K2_per_mol_of_atoms": 1.16, "density_g_per_cm3": 8.71, "volume_Å3_per_atom": 17.73, "magnetic_order": "none", "dimensions_of_bonding": 3, "is_polar": false, "nearest_neighbours_Å": {"Pd–Ge": 2.51, "Y–Ge": 2.99}, "neighbours": {"Y1": "6 Ge (2 at 2.99 and 4 at 3.11 Å) and 10 Pd (4 at 3.31, 2 at 3.32 and 4 at 3.51 Å)", "Y2": "4 Ge at 3.02 Å and 10 Pd at 3.02 to 3.28 Å", "Pd1": "2 Ge at 2.53 Å (180° apart), 6 Pd (4 at 2.97 and 2 at 3.12 Å) and 4 Y at 3.02 Å", "Pd2 and Pd4": "3 Ge at 2.52 to 2.57 Å, 5 Pd at 2.85 to 3.12 Å and 4 Y at 3.05 to 3.32 Å", "Pd3": "4 Ge (1 at 2.51, 1 at 2.56 and 2 at 2.60 Å), 3 Pd (1 at 2.85 and 2 at 2.99 Å) and 5 Y (2 at 3.11, 1 at 3.28 and 2 at 3.51 Å)", "Ge1": "6 Pd at 2.53 to 2.60 Å and 3 Y (1 at 2.99 and 2 at 3.02 Å)", "Ge2": "5 Pd (1 at 2.51, 3 at 2.52 and 1 at 2.57 Å) and 4 Y (2 at 3.02 and 2 at 3.11 Å)"}, "lowest_mixture_of_other_formulas": [{"formula": "YPd2Ge", "space_group": "Pnma", "share_of_atoms": 0.571, "formation_energy_eV_per_atom": -0.938, "structure_is_from": "the Materials Project"}, {"formula": "YPd3Ge2", "space_group": "C2/m", "share_of_atoms": 0.429, "formation_energy_eV_per_atom": -0.809, "structure_is_from": "Alexandria"}], "energy_above_that_mixture_meV_per_atom": 3}, "notes_on_the_results": {"notes": ["The hull is built from a list of measured and predicted phases of these elements, in the same method. Most of those were relaxed by a learned potential and then loosely by DFT, which in a few left the potential's cell as it was. Where a further search of such a phase's structure and magnetic order ended lower and lowers the hull, that result counts.", "The relaxed crystal is itself among the listed phases, one from Alexandria.", "No lower state came from starting with parallel spins."]}, "run_times": {"relaxation_and_ground_state": ["The learned potential PET-MAD, first guess at the structure, which DFT may not use (14 atoms): 13 s on 4 vCPUs (AMD EPYC).", "r²SCAN single point, 2 runs (14 atoms): 15 s (135 k-points, light settings) and 19 s (40 k-points, spin-polarised) on 4 vCPUs (AMD EPYC).", "r²SCAN single point, 3 runs (14 atoms): from 11 s (135 k-points, spin-polarised, light settings) to 13 s (400 k-points) on 16 vCPUs (AMD EPYC), summing to 36 s.", "r²SCAN relaxation (14 atoms, 160 k-points, 5 steps): 16 s on 16 vCPUs (AMD EPYC).", "r²SCAN single point with band energies (14 atoms, 200 k-points, bands at 258 k-points): 25 s on 16 vCPUs (AMD EPYC).", "Together these used 24 vCPU-minutes."]}}